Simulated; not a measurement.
{"formula": "Sc3VO6", "space_group": "R-3", "property": "surface energy and band edges", "of": {"face": "(1 4 -5 0)", "termination": "O, with Sc6V2O10 at 0.37 Å beneath it as cut"}, "method": {"name": "r²SCAN+U (U = 1 eV on V) on a slab", "program": "dft"}, "notes": ["The cut breaks 14.5 Sc–O (2.09 to 2.19 Å) and 5.8 V–O (2.00 to 2.03 Å) bonds per nm², for the two new faces together.", "In the slab, the orbitals that have a U started from the crystal's own filling. The free atoms were slightly shaken. The outer ions' other fillings weren't searched, and one may lie lower.", "The slab is bare and stoichiometric. A learned potential (PET-OMat) chose its cut and starting positions, from which r²SCAN+U relaxed it.", "The remaining notes are on the crystal's structure and ground state.", "In our tests on oxides, the gap in r²SCAN with a U missed measured ones by 0.5 eV on average, and was about as often too wide as too narrow.", "r²SCAN+U can choose the wrong magnetic order, or give one to a crystal that really has none."], "caution": "Some of these results are doubtful; see the notes after them.", "values": {"surface_energy_J_per_m2": null, "ionisation_energy_eV": null, "electron_affinity_eV": null}, "structure": {"cell": {"a": 8.818, "c": 10.244}, "sites": [["Sc", "18f", 0.0427, 0.2678, 0.2046], ["V", "3a", 0, 0, 0], ["V", "3b", 0, 0, 0.5], ["O", "18f", 0.0243, 0.2101, 0.4002], ["O", "18f", 0.027, 0.1873, 0.8768]], "relaxed_in": "r²SCAN+U (U = 1 eV on V)", "starting_structure": "a calculated one from the Alexandria database", "slab": {"atoms": 140, "thickness_A": 11.7, "surface_cell": {"a": 10.24, "b": 13.9, "gamma": 75.8}}}, "ground_state": {"method": "r²SCAN+U", "program": "dft", "energy_above_hull_meV_per_atom": 3, "magnetic_order": "ferromagnetic", "kind_of_order_is_decided_in_this_method": false}, "notes_on_the_results": {"notes": ["The slab, or the cell that it's set against, may not have kept the crystal's state of spins and orbitals. So its figures are unreliable, and none is given as a value.", "The remaining notes are on the crystal's structure and ground state.", "The magnetic order is undecided, since the lowest states are too close to rank with confidence.", "The gap depends on the order: in r²SCAN+U and on the same k-points, another state, with opposed spins and no net moment, has a gap that is 0.17 eV wider."], "on_the_method": {"known_error": "None applies, since it gives no value."}}, "run_times": {"this_property": ["The learned potential PET-OMat, first guess at the structure, which DFT may not use (20 atoms): 9 s on 4 vCPUs (AMD EPYC).", "The learned potential PET-OMat, screening and relaxations of candidate slabs, 7 runs: from 10 s (at most 96 atoms) to 9.4 min (at most 200 atoms, 5 faces) on 16 vCPUs (AMD EPYC), summing to 22 min.", "r²SCAN+U relaxation in a fixed cell, 7 runs (spin-polarised): from 42 s (20 atoms, 60 k-points, 5 steps) to 34 min (120 atoms, 3 k-points, cell with vacuum, 18 steps) on 16 vCPUs (AMD EPYC), summing to 65 min.", "r²SCAN+U single point, 13 runs (spin-polarised): from 15 s (20 atoms, 104 k-points) to 31 min (220 atoms, 4 k-points, cell with vacuum) on 16 vCPUs (AMD EPYC), summing to 70 min.", "r²SCAN+U single point, 2 runs (20 atoms, spin-polarised): 17 s (4×4×4 k-mesh) and 29 s (60 k-points) on 4 vCPUs (AMD EPYC).", "r²SCAN+U single point, 2 runs (spin-polarised, cell with vacuum): 7.5 min (60 atoms, 81 k-points) and 71 min (220 atoms, 24 k-points) on 32 vCPUs (AMD EPYC).", "r²SCAN+U single point with band energies (120 atoms, 9 k-points, bands at 20 k-points, spin-polarised, cell with vacuum): 11 min on 16 vCPUs (AMD EPYC).", "r²SCAN+U single point with band energies (20 atoms, 32 k-points, bands at 1 k-point, spin-polarised): 11 s on 4 vCPUs (AMD EPYC).", "HSE06 single point (20 atoms, 32 k-points, spin-polarised): 25 s on 16 vCPUs (AMD EPYC).", "HSE06 single point (80 atoms, 4 k-points, spin-polarised, cell with vacuum): 2.4 h on 32 vCPUs (AMD EPYC).", "Together these used 164 vCPU-hours.", "These runs were for 6 cuts of its faces together."]}}